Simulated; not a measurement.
{"material": "Pm-3n W(100) on Cmcm BaPd(010)", "family": "joints between two conductors", "design": {"substrate": "BaPd", "film": "W Pm-3n", "fit": 1}, "method": "One abrupt interface between two stoichiometric slabs in vacuum, at 0 K, with the film strained to the substrate. Indices are on the axes of each space group's standard setting. Each crystal was relaxed beforehand in r²SCAN+rVV10 in VASP. The learned potential PET-MAD ranked its faces and endings, and with D3 chose the arrangement, and but for magnetic metals and some other magnets set the film's thinning and inner displacements and each slab's far face, which DFT holds as they are. r²SCAN+rVV10 in our DFT code (PAW, 480 eV, dipole correction) relaxed up to 6 Å on each side of the interface, and the same atoms of each slab alone, for up to three pairs of endings. The values are those of the pair with the highest work of separation less the cost of its two cuts, which is the potential's less what the bare slabs gain in DFT.", "check_against_measurements": {"summary": "The works were compared with published values for 30 pairs. The 6 pairs of solid elements, whose values rest on estimated surface energies, were 0.27 J/m² off (root mean square), but the 24 of a metal on a carbide, nitride or boride, mostly measured as liquid drops and then raised by 28% (the median by which the solid metals' calculated surface energies exceed their liquids' measured surface tensions), were 1.3 J/m² too high on average, and their differences hardly beat predicting none (1.15 against 1.26 J/m²). The work functions of 41 faces, nearly all of elements, were 0.31 eV off, and 0.11 eV too low on average. Works between other compounds, and the distance, are unchecked. About a fifth of the library was added after this comparison: most of its magnets, ordered alloys and semimetals, every crystal of over 24 atoms, and those with Pr, Nd or a noble gas.", "properties": {"work of separation": {"bar": "missed, with an error in a change of 1.18 J/m², against a bar of 0.45 and 1.44 for predicting no change", "least_change_taken_as_resolved": "1.45 J/m²"}, "contact potential": {"bar": "missed, with an error in a change of 0.41 eV, against a bar of 0.30 and 0.82 for predicting no change", "least_change_taken_as_resolved": "0.45 eV"}}}, "warnings": ["Nothing tests how far the two crystals would react in time, or whether this interface could be grown. Other faces, endings or oxygen contents can give very different values."], "caution": "Some of these results are doubtful; see the notes after them.", "substrate": {"formula": "BaPd", "space_group": "Cmcm", "lattice_lengths_A": [4.395, 11.812, 4.611], "face": "(010)", "cells_in_the_ending": 1, "outer_planes_before_relaxing": "Ba, Pd at 0.8 Å, Pd at 2.5 Å", "on_the_relaxed_bare_face": "each element's outermost atom lies at a depth of 0.0 Å for Ba and 1.0 Å for Pd", "bare_work_function_eV": 2.16}, "film": {"formula": "W", "space_group": "Pm-3n", "lattice_lengths_A": [5.037, 5.037, 5.037], "face": "(100)", "cells_in_the_ending": 1, "outer_planes_before_relaxing": "W₃, W at 1.3 Å, W₃ at 2.5 Å", "note": "The lattice lengths are the unstrained crystal's, and the bare levels the strained film's.", "bare_work_function_eV": 5.13}, "fit": "4 cells of W(100) on 5 of BaPd(010), with [001] along [201], in 101.3 Å² and 120 atoms; the film is strained by +2.4% and −2.5% in the plane and +0.2% along its normal", "values": {"work_of_separation_J_per_m2": 2.16, "shortest_distance_across_A": 2.63, "contact_potential_eV": 2.97}, "standard_errors": {"work_of_separation_J_per_m2": 0.09, "contact_potential_eV": 0.34}, "definitions": {"work_of_separation_J_per_m2": "The energy to part the interface into two relaxed slabs, with the film still strained.", "shortest_distance_across_A": "The shortest distance between an atom of the substrate and one of the film.", "contact_potential_eV": "The film's work function less the substrate's, on the bare faces that join.", "standard_errors": "Rough allowances for tied endings, a field in a slab, charge in r²SCAN's bands or a semimetal's gap on the k-mesh. They aren't statistical, and leave out the method's own error."}, "search": ["the learned potential PET-MAD, with D3's dispersion, relaxed 32 placings of 2 pairs of endings, and has a work of separation of 2.19 J/m² for this one", "BaPd ends, before relaxing and in one cell of its face, in Ba, Pd at 0.8 Å, Pd at 2.5 Å", "W ends, before relaxing and in one cell of its face, in W₃, W at 1.3 Å, W₃ at 2.5 Å"], "other_endings": ["in the same DFT with W ending in W, W₃ at 1.3 Å, W at 2.5 Å, which ranks 0.14 J/m² behind: contact potential +2.28 eV and work of separation 1.97 J/m², with a bare work function of 4.44 eV for W and W–Pd nearest across (its joined cell's furthest atom, of Pd, moved 1.74 Å; less sure, for a rearranged joined cell, the start of a reaction or of mixing and a slab that may have changed form)", "another pair of endings ties with the first, in this ranking or in the potential's alone, so its values could have come first"], "bonding": "shortest distance across 2.63 Å (W–Pd, the film's atom first); contacts within 1.17 times their covalent radii and 0.7 Å of both atoms' shortest: W–Pd 11.8 per nm² at 2.63–3.05 Å, W–Ba 9.9 per nm² at 3.21–3.68 Å", "structure": {"cell_A": [[-8.789, 4.611, 0.0], [-4.395, -9.222, 0.0], [0.0, 0.0, 35.84]], "symbols": "Ba Pd Pd Ba Ba Pd Pd Ba Ba Pd Pd Ba Ba Pd Pd Ba Ba Pd Pd Ba Ba Pd Pd Ba Ba Pd Pd Ba Ba Pd Pd Ba Ba Pd Pd Ba Ba Pd Pd Ba W W W W W W W W W W W W W W W W W W W W W W W W W W W W W W W W W W W W W W W W W W W W W W W W W W W W W W W W W W W W W W W W W W W W W W W W W W W W W W W W", "substrate_atoms": 40, "positions_from_the_learned_potential_A": [[-6.59, -3.45, 6.52], [-8.79, -1.14, 7.5], [-8.79, -3.45, 9.0], [-6.59, -1.15, 9.84], [-8.99, -3.36, 12.23], [-6.52, -2.05, 13.4], [-6.62, -3.49, 15.91], [-3.86, -1.86, 15.65], [-6.59, 1.16, 6.52], [-8.79, 3.47, 7.5], [-8.79, 1.16, 9.0], [-10.99, -5.76, 9.84], [-8.84, 1.09, 12.51], [-6.82, 3.33, 13.11], [-6.67, 2.05, 15.68], [-9.59, -4.55, 15.59], [-2.2, -3.45, 6.52], [-4.4, -1.14, 7.5], [-4.39, -3.45, 9.0], [-2.2, -1.15, 9.84], [-4.2, -3.63, 12.44], [-2.22, -1.07, 12.87], [-2.06, -4.31, 15.72], [-9.16, 3.71, 15.3], [-6.59, -8.06, 6.52], [-8.79, -5.75, 7.5], [-4.39, 1.16, 9.0], [-6.59, -5.76, 9.84], [-4.46, 1.24, 12.86], [-6.8, -4.99, 13.33], [-4.01, 1.62, 16.0], [-5.53, -6.42, 15.64], [-10.99, -3.45, 6.52], [-4.4, -5.75, 7.5], [-4.39, -8.06, 9.0], [-10.99, -1.15, 9.84], [-4.35, -7.96, 12.34], [-10.96, -1.24, 13.39], [-11.44, -2.27, 15.89], [-7.98, -0.61, 15.63], [-5.57, -6.97, 29.32], [-12.16, -3.51, 28.35], [-3.36, -5.25, 28.12], [-5.57, -4.08, 28.12], [-5.57, -6.97, 26.94], [-4.47, -4.66, 25.67], [-11.61, -2.37, 25.68], [-10.52, -0.04, 25.69], [-5.57, -6.97, 24.4], [-12.16, -3.51, 23.16], [-3.37, -5.23, 23.16], [-5.58, -4.1, 23.16], [-5.56, -6.97, 21.85], [-4.46, -4.66, 20.68], [-11.61, -2.37, 20.65], [-10.53, -0.04, 20.65], [-5.55, -6.94, 19.22], [-12.15, -3.53, 18.13], [-3.33, -5.17, 18.2], [-5.55, -4.08, 18.33], [-9.97, -4.67, 29.32], [-7.77, -5.82, 28.35], [-7.76, -2.95, 28.12], [-9.97, -1.77, 28.12], [-9.96, -4.67, 26.94], [-8.86, -2.36, 25.67], [-7.21, -4.68, 25.68], [-6.12, -2.35, 25.69], [-9.96, -4.67, 24.4], [-7.77, -5.82, 23.16], [-7.76, -2.93, 23.16], [-9.97, -1.8, 23.16], [-9.96, -4.67, 21.84], [-8.87, -2.37, 20.69], [-7.21, -4.69, 20.69], [-6.13, -2.35, 20.69], [-9.95, -4.71, 19.21], [-7.72, -5.83, 18.11], [-7.79, -2.96, 18.33], [-9.98, -1.81, 18.3], [-3.37, -2.36, 29.32], [-9.96, 1.1, 28.35], [-1.17, -0.64, 28.12], [-3.37, 0.53, 28.12], [-3.37, -2.36, 26.94], [-2.27, -0.05, 25.67], [-9.41, 2.24, 25.68], [-12.72, -4.66, 25.69], [-3.37, -2.36, 24.4], [-9.97, 1.1, 23.16], [-1.17, -0.62, 23.16], [-3.38, 0.51, 23.16], [-3.37, -2.36, 21.85], [-2.27, -0.04, 20.7], [-9.41, 2.24, 20.68], [-12.7, -4.66, 20.69], [-3.35, -2.34, 19.22], [-10.0, 1.19, 18.05], [-1.13, -0.59, 18.38], [-3.33, 0.53, 18.29], [-7.77, -0.06, 29.32], [-5.57, -1.21, 28.35], [-5.56, 1.66, 28.12], [-7.77, 2.84, 28.12], [-7.77, -0.06, 26.94], [-6.67, 2.25, 25.67], [-5.02, -0.07, 25.68], [-8.32, -6.96, 25.69], [-7.77, -0.05, 24.4], [-5.57, -1.21, 23.16], [-5.56, 1.69, 23.16], [-7.77, 2.82, 23.16], [-7.77, -0.05, 21.84], [-6.67, 2.24, 20.65], [-5.03, -0.06, 20.67], [-8.32, -6.97, 20.66], [-7.83, -0.06, 19.22], [-5.63, -1.2, 18.23], [-5.57, 1.62, 18.2], [-7.75, 2.79, 18.26]], "relaxed_positions_A": [[-6.59, -3.45, 6.52], [-8.79, -1.14, 7.5], [-8.79, -3.45, 9.0], [-6.59, -1.15, 9.84], [-8.96, -3.37, 12.25], [-6.5, -2.07, 13.43], [-6.62, -3.54, 15.93], [-3.91, -1.9, 15.69], [-6.59, 1.16, 6.52], [-8.79, 3.47, 7.5], [-8.79, 1.16, 9.0], [-10.99, -5.76, 9.84], [-8.85, 1.11, 12.52], [-6.79, 3.34, 13.18], [-6.68, 2.11, 15.79], [-9.57, -4.5, 15.64], [-2.2, -3.45, 6.52], [-4.4, -1.14, 7.5], [-4.39, -3.45, 9.0], [-2.2, -1.15, 9.84], [-4.22, -3.64, 12.43], [-2.25, -1.07, 12.91], [-1.98, -4.19, 15.75], [-9.17, 3.67, 15.34], [-6.59, -8.06, 6.52], [-8.79, -5.75, 7.5], [-4.39, 1.16, 9.0], [-6.59, -5.76, 9.84], [-4.48, 1.23, 12.85], [-6.8, -4.99, 13.39], [-4.01, 1.68, 16.1], [-5.53, -6.5, 15.67], [-10.99, -3.45, 6.52], [-4.4, -5.75, 7.5], [-4.39, -8.06, 9.0], [-10.99, -1.15, 9.84], [-4.4, -7.99, 12.32], [-10.97, -1.26, 13.49], [-11.39, -2.1, 16.08], [-7.9, -0.59, 15.69], [-5.54, -6.96, 29.42], [-12.13, -3.5, 28.45], [-3.33, -5.24, 28.23], [-5.54, -4.07, 28.23], [-5.54, -6.96, 27.04], [-4.44, -4.65, 25.77], [-11.58, -2.36, 25.79], [-10.49, -0.04, 25.79], [-5.54, -6.96, 24.5], [-12.13, -3.5, 23.26], [-3.34, -5.22, 23.26], [-5.55, -4.09, 23.26], [-5.54, -6.96, 21.93], [-4.43, -4.65, 20.78], [-11.59, -2.36, 20.74], [-10.48, -0.03, 20.73], [-5.53, -6.93, 19.32], [-12.14, -3.52, 18.23], [-3.31, -5.18, 18.3], [-5.53, -4.08, 18.36], [-9.94, -4.66, 29.42], [-7.74, -5.81, 28.45], [-7.73, -2.94, 28.23], [-9.94, -1.76, 28.23], [-9.93, -4.66, 27.04], [-8.84, -2.35, 25.77], [-7.18, -4.67, 25.79], [-6.09, -2.34, 25.79], [-9.93, -4.66, 24.5], [-7.74, -5.81, 23.26], [-7.73, -2.92, 23.26], [-9.94, -1.79, 23.26], [-9.94, -4.66, 21.92], [-8.85, -2.35, 20.8], [-7.19, -4.66, 20.76], [-6.09, -2.35, 20.77], [-9.93, -4.68, 19.3], [-7.73, -5.83, 18.22], [-7.75, -2.96, 18.4], [-9.93, -1.81, 18.38], [-3.34, -2.35, 29.42], [-9.93, 1.11, 28.45], [-1.14, -0.63, 28.23], [-3.34, 0.54, 28.23], [-3.34, -2.35, 27.04], [-2.24, -0.04, 25.77], [-9.38, 2.25, 25.79], [-12.69, -4.65, 25.79], [-3.34, -2.35, 24.5], [-9.94, 1.11, 23.26], [-1.14, -0.61, 23.26], [-3.35, 0.52, 23.26], [-3.34, -2.35, 21.93], [-2.24, -0.04, 20.79], [-9.38, 2.25, 20.77], [-12.67, -4.64, 20.78], [-3.33, -2.35, 19.3], [-9.96, 1.16, 18.15], [-1.12, -0.6, 18.46], [-3.33, 0.53, 18.36], [-7.74, -0.05, 29.42], [-5.54, -1.2, 28.45], [-5.53, 1.67, 28.23], [-7.74, 2.85, 28.23], [-7.74, -0.05, 27.04], [-6.64, 2.26, 25.77], [-4.99, -0.06, 25.79], [-8.29, -6.95, 25.79], [-7.74, -0.04, 24.5], [-5.54, -1.2, 23.26], [-5.53, 1.7, 23.26], [-7.74, 2.83, 23.26], [-7.74, -0.04, 21.92], [-6.65, 2.26, 20.76], [-5.0, -0.05, 20.77], [-8.29, -6.96, 20.74], [-7.78, -0.05, 19.29], [-5.57, -1.21, 18.35], [-5.56, 1.63, 18.29], [-7.74, 2.82, 18.36]], "largest_force_eV_per_A": 0.05}, "notes_on_the_results": {"warnings": ["The joined cell has rearranged, moving an atom of Pd in BaPd by 2.2 Å, and another search could end elsewhere.", "The crystals have begun to react or mix, and the values include that. These atoms have lost at least half of their shortest bonds to their own crystal, and are bonded to the other: 1 Pd of BaPd (from Pd to W).", "In the joined cell, through much of the slab of BaPd, some distances between neighbours have changed by about 0.5 Å beyond any strain, so it may no longer have the structure that is named."]}, "run_times": ["structure search with the learned potential PET-MAD and D3 (120 atoms): 209 s on 16 vCPUs (AMD EPYC).", "r²SCAN+rVV10 relaxation of a slab in our DFT code, 2 runs (40 to 120 atoms): 118 to 4,459 s each on 16 vCPUs (Intel Xeon).", "r²SCAN+rVV10 single point of a slab in our DFT code (120 atoms): 953 s on 60 vCPUs (Intel Xeon).", "r²SCAN+rVV10 single point of a slab in our DFT code (40 atoms): 212 s on 16 vCPUs (Intel Xeon).", "r²SCAN+rVV10 relaxation of a slab in our DFT code, 3 runs (80 to 120 atoms): 129 to 756 s each on 16 vCPUs (Intel Xeon).", "r²SCAN+rVV10 single point of a slab in our DFT code, 2 runs (80 atoms): 117 to 227 s each on 16 vCPUs (Intel Xeon).", "r²SCAN+rVV10 single point of a slab in our DFT code (120 atoms): 210 s on 60 vCPUs (Intel Xeon)."]}